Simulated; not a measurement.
{"formula": "CaFe2Si2", "space_group": "I4/mmm", "property": "magnetic moments under pressure", "method": {"name": "r²SCAN, from cells of slightly less and more volume with the shape and atoms relaxed, at 0 K", "program": "dft", "known_error": "In our tests of r²SCAN on three strongly magnetic metals, the net moment's fall with pressure was within 12% of the measured one in two of them, but three times too small in YFe₂, and in 29 crystals whose d ln m/d ln V was 1 or more, another meta-GGA found no magnetic order in half, and typically differed by a factor of two in the rest."}, "notes": ["The remaining notes are on the crystal's structure and ground state.", "r²SCAN puts the magnetic metals Cr, Fe and Co too low in energy beside many of their compounds, so one that has been made can seem unstable, most of all where that element is among its competing phases.", "r²SCAN can give a metal moments that are too large, or that the real one lacks, and can choose the wrong order."], "caution": "The crystal's structure or ground state is in some doubt; see the notes after the results.", "structure": {"cell": {"a": 3.896, "c": 10.415}, "sites": [["Ca", "2a", 0, 0, 0], ["Fe", "4d", 0, 0.5, 0.25], ["Si", "4e", 0, 0, 0.3796]], "relaxed_in": "r²SCAN", "starting_structure": "a calculated one from the Materials Project"}, "values": {"log_moment_slope_with_log_volume": 1.33, "hydrostatic_bulk_modulus_GPa": 93.3}, "ground_state": {"method": "r²SCAN", "program": "dft", "energy_above_hull_meV_per_atom": 33, "magnetic_order": "antiferromagnetic"}, "notes_on_the_results": {"notes": ["With 2% less and more volume (steps of 0.02 in ln V), and the shape and atoms relaxed, in the same magnetic order, the pressure changes by +1.95 and −1.78 GPa, which is a bulk modulus of 93.3 GPa. Each 1% of volume changes a by 0.34% and c by 0.32%.", "The integral of the spin density's size, which is 1.08 μB per atom, changes by −2.69% when squeezed and by +2.61% when stretched, so d ln m/d ln V is 1.33.", "The remaining notes are on the crystal's structure and ground state.", "In its magnetic order, a distortion strains the crystal by up to 1.4% and shifts atoms by up to 0.08 Å, which is averaged out in the structure that is given."]}, "run_times": {"this_property": ["r²SCAN relaxation in a fixed cell, 7 runs (10 atoms, 675 k-points, spin-polarised): from 19 s (2 steps) to 34 s (4 steps) on 16 vCPUs (AMD EPYC), summing to 2.9 min."]}}